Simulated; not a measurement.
{"formula": "GeSb2Te4", "space_group": "Pbam", "property": "orbital make-up of the electronic states", "method": {"name": "r²SCAN+rVV10, with Löwdin's projections of the states", "program": "our DFT code", "known_error": "In our tests on 61 crystals, our DFT code and VASP agreed within 0.05 eV on a centre and 1 point on a share nine times in ten, but another choice of orbitals often changes a share by 10 to 60% of itself, and typically moves a centre by 0.1 eV, or by 0.3 for an early metal's d and 0.7 for a metal's p."}, "notes": ["Our DFT code projects the states on free atoms' orbitals, made orthogonal by Löwdin's method, and our own script averages over energy, so counts and shares are approximate.", "A shell's centre is the mean energy of the middle 80% of its filled states, over all its element's atoms, and its marks are the means around their 10% and 90% points. Its count includes its share of the bonds, so a formally empty shell has one too.", "Energies are from the valence-band top, and states are counted down to −17 eV. A shell may have gaps between its marks, so its centre is a mean and needn't be a level. Weight in a distant band can pull a mark far out, and the centre too.", "The shares of the highest filled and the lowest empty state are means over any states that are degenerate with them. Those within 0.3 eV can differ, since a flatter band nearby can outweigh that state.", "The rest of the states lies in shells that aren't named, such as most elements' outer s, or in no orbital, as between the atoms.", "These states are calculated without spin–orbit coupling, which would split Sb 5p and Te 5p, and could mix or swap the make-up of the band edges.", "The remaining notes are on the crystal's structure and ground state.", "The ground state's two gaps alone don't show whether spin–orbit coupling has inverted the bands.", "Without spin–orbit coupling, a narrow gap in r²SCAN+rVV10 of a compound of Sb, Te, Hg or Tl can be too wide as well as too narrow."], "caution": "The crystal's structure or ground state is in some doubt; see the notes after the results.", "structure": {"cell": {"a": 8.022, "b": 14.026, "c": 4.152}, "sites": [["Ge", "2a", 0, 0, 0], ["Sb", "4h", 0.1686, 0.3593, 0.5], ["Te", "4g", 0.1021, 0.8003, 0], ["Te", "4h", 0.2444, 0.0512, 0.5]], "relaxed_in": "r²SCAN+rVV10", "starting_structure": "a calculated one from the Alexandria database"}, "values": {"filled_shells": {"Ge 4s": {"electrons_per_atom": 1.9, "centre_eV": -7.03, "lower_mark_eV": -11.2, "upper_mark_eV": -0.7}, "Ge 4p": {"electrons_per_atom": 2.2, "centre_eV": null, "lower_mark_eV": null, "upper_mark_eV": -1.6}, "Sb 5s": {"electrons_per_atom": 1.9, "centre_eV": -9.4, "lower_mark_eV": -12.8, "upper_mark_eV": -3.8}, "Sb 5p": {"electrons_per_atom": 2.8, "centre_eV": -3.7, "lower_mark_eV": null, "upper_mark_eV": -1.6}, "Te 5s": {"electrons_per_atom": 1.9, "centre_eV": -11.25, "lower_mark_eV": -13.0, "upper_mark_eV": -6.8}, "Te 5p": {"electrons_per_atom": 4.2, "centre_eV": -2.79, "lower_mark_eV": -6.2, "upper_mark_eV": -0.9}}, "shares_within_0.3_eV_of_the_valence_band_top_percent": {"Te 5p": 68, "Ge 4s": 15, "Sb 5p": 11, "Sb 5s": 2, "Ge 4p": 1, "Te 5s": 1, "the rest": 3}, "shares_within_0.3_eV_of_the_conduction_band_bottom_percent": {"Sb 5p": 47, "Te 5p": 34, "Te 5s": 6, "Sb 5s": 5, "Ge 4p": 3, "Ge 4s": 1, "the rest": 4}, "shares_of_the_highest_filled_state_percent": {"Te 5p": 70, "Ge 4s": 17, "Sb 5p": 10, "Te 5s": 1, "the rest": 3}, "shares_of_the_lowest_empty_state_percent": {"Sb 5p": 50, "Te 5p": 31, "Te 5s": 7, "Sb 5s": 5, "Ge 4p": 4, "the rest": 3}}, "ground_state": {"method": "r²SCAN+rVV10", "program": "our DFT code", "energy_above_hull_meV_per_atom": 83, "magnetic_order": "none"}, "notes_on_the_results": {"notes": ["Part of Ge 4p lies far down, among the s bands, which pull its lower mark down to −11.5 eV, and can pull its centre too, which comes out at −4.14 eV, so neither is given as a value.", "Part of Sb 5p lies far down, among the s bands, which pull its lower mark down to −8.8 eV, so that isn't given as a value.", "The remaining notes are on the crystal's structure and ground state.", "Another structure of this formula, one from Alexandria in space group R-3m, whose strongest bonds, judged by their lengths, form layers, lies 75 meV per atom below the crystal."]}, "run_times": {"this_property": ["Our DFT code, r²SCAN+rVV10 single point with density of states (14 atoms, 84 k-points, 392-point k-mesh for the density of states): 45 s on 16 vCPUs (AMD EPYC)."]}}